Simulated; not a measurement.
{"formula": "La2Si", "space_group": "Pnma", "property": "plasma frequency and Fermi velocity", "method": {"name": "r²SCAN", "program": "The DFT code and BoltzTraP2 26.3.1", "known_error": "In our tests on 28 metals, its plasma frequencies missed the measured ones by 13% in the median and were mostly too high, most of all in the magnets Fe and FeSn, at 1.7 and 2.6 times the measured."}, "notes": ["BoltzTraP2 interpolated the bands from 696 irreducible k-points. The sums over the Fermi surface are at 300 K, without spin–orbit coupling. The plasma frequency is Drude's, unscreened. All electrons are taken to have one mean free path λ, which isn't calculated. Correlations that make electrons heavier are left out.", "These are the figures of the magnetic order that is given, and can change much with that order.", "The remaining notes are on the crystal's structure and ground state.", "r²SCAN can give a metal moments that are too large, or that the real one lacks, and can choose the wrong order."], "caution": "The crystal's structure or ground state is in some doubt; see the notes after the results.", "values": {"plasma_frequency_eV": 1.66, "rms_fermi_velocity_1e5_m_per_s": 2.49, "resistivity_times_mean_free_path_1e-16_ohm_m2": 47.9, "lowest_plasma_frequency_eV": 1.51, "highest_plasma_frequency_eV": 1.89, "resistivity_times_mean_free_path_along_best_axis_1e-16_ohm_m2": 36.8, "resistivity_times_mean_free_path_along_worst_axis_1e-16_ohm_m2": 59.3, "spin_polarisation_of_current_percent": 20}, "structure": {"cell": {"a": 8.102, "b": 4.608, "c": 9.732}, "sites": [["La", "4c", 0.0389, 0.25, 0.1644], ["La", "4c", 0.1381, 0.25, 0.5684], ["Si", "4c", 0.2439, 0.25, 0.8723]], "relaxed_in": "r²SCAN", "starting_structure": "a calculated one from the Alexandria database"}, "ground_state": {"method": "r²SCAN", "program": "dft", "energy_above_hull_meV_per_atom": 13, "magnetic_order": "ferromagnetic"}, "notes_on_the_results": {"notes": ["The plasma frequency is 1.89 eV along b, 1.54 along c and 1.51 along a, with a root mean square of 1.66.", "The resistivity times λ is 36.8 × 10⁻¹⁶ Ω m² along b, 53.8 along c and 59.3 along a, with a harmonic mean of 47.9.", "The mean plasma frequency is 1.28 eV for the majority spin and 1.04 eV for the minority spin, which add in squares. In these sums the two spins have 0.34 and 0.17 states per eV and atom, with root-mean-square velocities of 2.38 and 2.69 × 10⁵ m/s. With one relaxation time, the current's spin polarisation is 20%, in favour of the majority spin.", "The remaining notes are on the crystal's structure and ground state.", "Another structure of this formula, one from Alexandria in space group P-62m, lies 7 meV per atom below the crystal."]}, "run_times": {"this_property": ["r²SCAN single point with band energies, 7 runs (12 atoms, 270 k-points, spin-polarised): from 38 s (bands at 45 k-points) to 78 s (bands at 696 k-points) on 16 vCPUs (AMD EPYC), summing to 6.8 min.", "BoltzTraP2, band interpolation and Boltzmann transport, 4 runs (12 atoms, 19 bands): from 3 s (112 irreducible k-points) to 6 s (696 irreducible k-points) on 4 vCPUs (AMD EPYC), summing to 17 s.", "Together these used 1.8 vCPU-hours."]}}